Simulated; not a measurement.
{"formula": "SrBiO3", "space_group": "R-3c", "property": "Seebeck coefficient against doping and temperature", "of": {"carriers": "electrons"}, "method": {"name": "Boltzmann equation at a constant relaxation time, on r²SCAN's bands with spin–orbit coupling", "program": "The DFT code and BoltzTraP2 26.3.1", "known_error": "In our tests on six undoped semimetals at 300 K, it had the wrong sign in four, and missed the measured coefficients by 9 to 177 μV/K. In later tests with the DFT code on ScAs and WSi₂, whose bands overlap by over 1 eV, it had the right signs, and missed their small coefficients by up to 7 μV/K. Our only test on a doped crystal whose bands overlap by over 0.1 eV in r²SCAN was Cu₃SbSe₄, which is really a semiconductor, and there it missed measured coefficients by up to 340 μV/K."}, "notes": ["Each mass is that of one parabolic band with as many electrons and the same conductivity or Seebeck coefficient. Those are of the electrons alone, and count the undoped crystal's own among them.", "The values without an axis are for grains of all orientations side by side.", "While one sign of carrier conducts, the coefficient depends on how the relaxation time changes with energy, and not on its length. The second set of values has scattering in proportion to the density of states, which in doped crystals missed measurements by more, nearly always falling short, and sometimes had the wrong sign. Among undoped semimetals it had the measured sign in CoSi, NbP, NbAs, TaAs and ScAs, but on r²SCAN's bands not in Fe₂VAl.", "Doping only moves the Fermi level in the static crystal's bands, which is crude at 10²¹ per cm³. Phonon drag and polarons are left out, and whether the crystal can be so doped or so heated isn't calculated."], "caution": "Some of these results are doubtful; see the notes after them.", "values": {"net_doping_per_cm3": [1e+18, 1e+19, 1e+20, 1e+21], "seebeck_coefficient_microvolt_per_K": {"300 K": [5, 5, 5, 5], "600 K": [7, 7, 7, 3], "900 K": [6, 6, 6, 2]}, "seebeck_coefficient_with_scattering_by_density_of_states_microvolt_per_K": {"300 K": [3, 3, 4, 2], "600 K": [2, 2, 2, -3], "900 K": [2, 2, 2, -6]}, "seebeck_coefficient_by_axis_microvolt_per_K": {"a": {"300 K": [4, 4, 4, 4], "600 K": [6, 6, 6, 2], "900 K": [4, 4, 4, 1]}, "c": {"300 K": [7, 7, 7, 6], "600 K": [10, 10, 10, 5], "900 K": [9, 9, 9, 4]}}, "conductivity_over_relaxation_time_1e18_per_ohm_m_s": {"300 K": [220, 220, 220, 200], "600 K": [220, 220, 220, 210], "900 K": [220, 220, 220, 210]}, "conductivity_over_relaxation_time_by_axis_1e18_per_ohm_m_s": {"a": {"300 K": [220, 220, 220, 210], "600 K": [220, 220, 220, 210], "900 K": [220, 220, 220, 220]}, "c": {"300 K": [210, 210, 210, 190], "600 K": [210, 210, 210, 200], "900 K": [210, 210, 210, 210]}}, "undoped_seebeck_coefficient_microvolt_per_K": {"300 K": 5, "600 K": 7, "900 K": 6}, "undoped_seebeck_coefficient_with_scattering_by_density_of_states_microvolt_per_K": {"300 K": 3, "600 K": 2, "900 K": 2}, "undoped_seebeck_coefficient_by_axis_microvolt_per_K": {"a": {"300 K": 4, "600 K": 6, "900 K": 4}, "c": {"300 K": 7, "600 K": 10, "900 K": 9}}, "undoped_conductivity_over_relaxation_time_1e18_per_ohm_m_s": {"300 K": 220, "600 K": 220, "900 K": 220}, "undoped_conductivity_over_relaxation_time_by_axis_1e18_per_ohm_m_s": {"a": {"300 K": 220, "600 K": 220, "900 K": 220}, "c": {"300 K": 210, "600 K": 210, "900 K": 210}}, "undoped_carriers_of_each_sign_per_cm3": {"300 K": 9.3e+20, "600 K": 9.9e+20, "900 K": 1.1e+21}, "fermi_level_above_the_conduction_band_bottom_eV": {"300 K": [0.54, 0.54, 0.55, 0.63], "600 K": [0.54, 0.54, 0.55, 0.63], "900 K": [0.54, 0.54, 0.55, 0.63]}, "conductivity_mass_in_electron_masses": {"300 K": [0.21, 0.21, 0.21, 0.25], "600 K": [0.22, 0.22, 0.22, 0.26], "900 K": [0.24, 0.24, 0.24, 0.28]}, "seebeck_mass_in_electron_masses": {"300 K": [0.66, 0.66, 0.67, 0.77], "600 K": [0.68, 0.68, 0.69, 0.74], "900 K": [0.68, 0.68, 0.68, 0.69]}, "overlap_of_these_bands_eV": 0.8}, "structure": {"cell": {"a": 6.078, "c": 14.659}, "sites": [["Sr", "6a", 0, 0, 0.25], ["Bi", "6b", 0, 0, 0], ["O", "18e", 0.4115, 0, 0.25]], "relaxed_in": "r²SCAN", "starting_structure": "a calculated one from the Open Quantum Materials Database"}, "ground_state": {"method": "r²SCAN", "program": "dft", "energy_above_hull_meV_per_atom": 48, "magnetic_order": "none"}, "notes_on_the_results": {"notes": ["The undoped crystal's own electrons and holes change the coefficient by 10 μV/K or more up to 10²¹ per cm³ at 300 K, up to 10²¹ at 600 K and up to 10²¹ at 900 K, and the second set's often at heavier doping and lower temperature too. Those values, of which some even have their sign reversed, hang on the overlap, and on giving electrons and holes the same relaxation time. r²SCAN can close a real gap. HSE06 gives these bands no gap.", "The bands have an overlap of 0.80 eV, against an overlap of 0.72 eV without spin–orbit coupling. A narrow gap or an overlap can change much with the method, and these results with it.", "Within 0.3 eV of their bottom, the conduction bands have minima at the zone-boundary point k = (0.5, 0, 0.5) (3 valleys) and at the zone-boundary point k = (0, 0, 1.5) (one valley, 0.24 eV higher). Here k is in the reciprocal axes of the conventional cell. Valleys with a barrier of under 15 meV between them count as one.", "BoltzTraP2 interpolated the bands from 680 k-points that symmetry leaves distinct, and misses further points in and around the overlap by about 7 meV.", "If the real crystal has a gap, even HSE06 may leave it too narrow or closed, since the structure was relaxed without one, which can move the bonds that set it.", "The undoped values hang on the overlap, and the coefficient above all on the assumption that electrons and holes have the same relaxation time.", "No doping that was calculated gives the coefficient the carriers' own sign, so they have no power factor.", "The remaining notes are on the crystal's structure and ground state.", "The crystal lies 48 meV per atom above another structure of this formula, a measured one (COD 1008815) in space group P2_1/c.", "By the formula's charges, its Bi has a partly filled s shell, so in the real crystal those ions may split into two valences and open a gap. In our tests BaBiO₃, SrBiO₃ and BiO₂ were metals with one Bi site, but had gaps in lower forms with two."]}, "run_times": {"this_property": ["r²SCAN+SOC single point with band energies, 4 runs (10 atoms, 7×7×7 k-mesh): from 16 s (bands at 152 k-points) to 70 s (bands at 270 k-points) on 16 vCPUs, summing to 2.5 min.", "BoltzTraP2, band interpolation and Boltzmann transport (10 atoms, 2 bands, 680 irreducible k-points): 14 s on 4 vCPUs (Intel Xeon).", "BoltzTraP2, band interpolation and search for valleys (10 atoms, 2 bands, 680 irreducible k-points): 14 s on 4 vCPUs (Intel Xeon).", "Together these used 42 vCPU-minutes."]}}